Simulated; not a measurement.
{"property": "core-level binding energies and their shifts (XPS)", "surface": "hydroxylated α-Al₂O₃(0001), with 15.3 bridging OH per nm²", "species": "BuPO3H2 (butylphosphonic acid), adsorbed whole. No atom of it is within bonding distance of the surface. It donates 2 hydrogen bonds and accepts 2 hydrogen bonds.", "structure_from": "r²SCAN+rVV10 in our DFT code relaxed it, after a search with a learned potential. It's the lowest structure found in which the adsorbate stays whole, and its reactions, which may lead lower, weren't searched for. In that functional it lies at -1.58 eV from the clean slab and the free adsorbate.", "series": ["Core levels after adsorption of butyl compounds, BuX, on hydroxylated α-Al₂O₃(0001), with 15.3 bridging OH per nm², changing the head group X", "Core levels after adsorption of BuPO3H2 on hydroxylated crystalline oxides, changing the oxide", "Core levels after adsorption of BuPO3H2 on the metals, nitrides and oxides that meet in selective deposition, changing the surface"], "slab": "The slab was cut from the bulk crystal, with 4 Al–O₃–Al layers, of which the lowest is held. Each outer Al was replaced by three H. Its back is bare and relaxed. Here its cell has 49 Al, 87 O, 32 H, 4 C and P in all, on 1.37 nm², which makes 0.73 of the added species per nm².", "definition": "A binding energy is the energy that takes one electron out of that atom's core shell, with the other electrons relaxed and the nuclei held, as in the main line of an X-ray photoelectron spectrum (XPS). It counts from the clean face's vacuum level, with the substrate's own lines held where they are on the clean face, as spectra are aligned in practice. A measured spectrum counts from the sample's Fermi level, and so lies several eV lower, so it's the distances between the lines here, the substrate's included, that compare with one. A shift is this line less the other, so that a positive one is a higher binding energy. Its initial-state part is the change in the depth of the shell's Kohn–Sham level without a hole, and its final-state part is the rest, which is negative where the hole is better screened. Satellites, multiplets and vibrations are left out.", "method": "Plane-wave PAW DFT in VASP 6.6.1, in r²SCAN, HSE06 and PBEsol, all on that one structure, with a cutoff of 450 eV, real-space projectors, Gaussian smearing of 0.05 eV, the Γ point, and the Coulomb kernel cut off across the vacuum. The PAW files are Al_GW, O, H, C and P_GW. Each energy is the difference of two self-consistent total energies, with and without the hole (ΔSCF). The hole is spherical and has no spin, and the rest of the core is frozen. The runs have no spin. The electron leaves the slab. Our own classical correction turns the thin slab, with a hole in every cell, into a thick solid with one hole. It treats the hole as a charge in a layered dielectric (after Komsa and Pasquarello, Phys. Rev. Lett. 110, 095505, 2013), whose permittivity is the slab's own answer to a field in r²SCAN. With a hole the bands' fillings are held, with few or no empty bands, so VASP's warnings of too few bands and of their order are expected. The energy is minimised until a step gains under 3 meV, or for at most 16 steps (twice, if those still gain over 30), in PBEsol from the ground state's orbitals, and then in each other functional from the last one's. That aims at the state which grows out of the ground state, though where the hole pulls an empty level down, electrons can drift into it. Charges are Bader's, from critic2, and count the hole's own. They're only a rough guide to a shift, since a hole makes its atom's basin swell, and the border between two atoms of one element moves easily. So a species' gain of Bader electrons overstates what the hole draws from the slab, most of all where its atom is bonded to the surface. A bond here is a distance within about 0.4 Å of the sum of two covalent radii.", "scale": "The calculation gives only differences, so each functional is made to match one measured line of each element, which no shift depends on: P 2p3/2 at 137.04 eV in PH3 gas (our estimate from the 136.87 eV of Perry et al., 1974, on a later calibration); O 1s at 539.9 eV in H2O gas (as given by Ozaki et al., 2016); C 1s at 290.84 eV in CH4 gas (as given by Wang and Chong, 2025); Al 2p3/2 at 72.7 eV from the Fermi level in aluminium (as given by Preobrajenski et al., 2021), with HSE06 made to match r²SCAN on AlCl3 gas instead. ", "known_errors": "Our lab check was on OH, water and small molecules on oxides, half of them on TiO₂. r²SCAN missed 14 measured shifts between two lines of one element in one sample by 0.30 eV on average, or 11% of their mean size (HSE06 by 0.31 eV and PBEsol by 0.29 eV), and by 1.1 at most, and had the right sign in 14 of the 14 of 0.2 eV or more. It missed 4 distances between lines of unlike elements by 0.34 eV on average, or 0.16% (HSE06 by 0.26 eV and PBEsol by 0.53 eV), and by 0.5 at most. That met our own marks. It had no case like this one, with such a species on this sort of substrate, so these values' errors may be larger. The scale of Al is set in a metallic crystal, and carries over to other materials less well. On such scales r²SCAN's binding energies of gases were off from measurements by -0.1 to +0.1 eV for Sn, -1.2 to -0.3 eV for Ti, -1.1 to -0.3 eV for Cr, +0.3 to +0.4 eV for Fe and +0.2 to +0.9 eV for Co (at most 0.3%), and no other element was tested. A distance between such a line and another element's has that error too, and shifts between like compounds should be surer. On the molecules by which we chose the PAW files, r²SCAN's shifts differed on average from those of all-electron PySCF, whose whole core relaxes, by 0.25 eV for P (7%; 6 molecules; 0.10 eV in the final-state part alone), 0.03 eV for O (2%; 8 molecules; 0.05 eV in the final-state part alone), 0.05 eV for C (1%; 10 molecules; 0.03 eV in the final-state part alone) and 0.15 eV for Al (6%; 6 molecules; 0.09 eV in the final-state part alone). In tests on a few insulators and semiconductors, a line moved by 0.03 eV on average and 0.16 at most with the holes twice as far apart, at the same coverage (21 holes, in PBEsol); by 0.03 eV on average and 0.10 at most with a thicker slab (9 holes, in PBEsol); by 0.01 eV on average and 0.08 at most with a finer k-mesh (15 holes, in PBEsol); by 0.03 eV on average and 0.13 at most with a cutoff of 600 eV and exact projectors (9 holes, in r²SCAN). Between our thin slabs of one compound, the distance of the substrate's own lines from each other varies by up to about 0.4 eV (0.7 in SrTiO₃). No shift of a surface species from a free molecule was checked against measurements, and such a one also has the error of the face's vacuum level. The lines are for this coverage, and include the field of the species in the other cells. In three PBEsol tests outside metals, a quarter of the coverage moved a line by 0.14 to 0.37 eV, or 14 to 27% of the species' change to the vacuum level. A line also depends on its structure: bonds 0.02 Å shorter moved one molecule's Hf 4f by 0.22 eV.", "substrate": {"about": "Its own lines are of a hole on one atom near the clean slab's middle, which is only 4 Å under its outermost atoms, moved by their initial-state shifts to the mean of that element's atoms there.", "binding_energy_eV": {"Al 2p3/2": {"r²SCAN": 77.52, "HSE06": 77.42, "PBEsol": 77.28}, "O 1s": {"r²SCAN": 534.24, "HSE06": 534.16, "PBEsol": 534.34}}, "standard_deviation_of_those_atoms'_levels_in_r²SCAN_eV": {"Al": 0.13, "O": 0.04}, "electronic_permittivity_in_the_slab's_middle_in_r²SCAN": 3.1, "change_of_the_vacuum_level_from_the_clean_face's_in_r²SCAN_eV": 0.22}, "lines": [{"line": "P 2p3/2", "atom": "P1", "which_is": "P in BuPO3H2 (which has no bond to the surface), bonded to 3 O and C", "atoms_like_it_with_itself": 1, "bond_lengths_ang": {"O": [1.5, 1.57, 1.58], "C": [1.79]}, "height_over_the_clean_face's_outermost_heavy_atom_ang": 2.9, "binding_energy_eV": {"r²SCAN": 137.56, "HSE06": 137.66, "PBEsol": 137.3}, "shifts": [{"from": "free BuPO3H2's P bonded to 3 O and C", "eV": {"r²SCAN": -1.7, "HSE06": -1.71, "PBEsol": -1.72}, "initial-state_part_in_r²SCAN_eV": -0.68, "final-state_part_in_r²SCAN_eV": -1.02}], "in_r²SCAN": {"bader_charge_without_and_with_the_hole_e": [3.52, 2.78], "species'_gain_of_bader_electrons_with_the_hole": 0.11, "correction_for_the_hole's_images_already_included_eV": 2.71}}, {"line": "O 1s", "atom": "O2", "which_is": "O in BuPO3H2 (which has no bond to the surface), bonded to P", "atoms_like_it_with_itself": 1, "bond_lengths_ang": {"P": [1.5]}, "hydrogen_bonds": ["accepted from O, 1.90 Å from the H", "accepted from O, 1.90 Å from the H"], "height_over_the_clean_face's_outermost_heavy_atom_ang": 2.3, "binding_energy_eV": {"r²SCAN": 535.22, "HSE06": 535.17, "PBEsol": 535.3}, "shifts": [{"from": "the substrate's own line", "eV": {"r²SCAN": 0.98, "HSE06": 1.02, "PBEsol": 0.96}, "initial-state_part_in_r²SCAN_eV": 0.59, "final-state_part_in_r²SCAN_eV": 0.39}, {"from": "free BuPO3H2's O bonded to P", "eV": {"r²SCAN": -1.5, "HSE06": -1.53, "PBEsol": -1.52}, "initial-state_part_in_r²SCAN_eV": -0.36, "final-state_part_in_r²SCAN_eV": -1.14}], "in_r²SCAN": {"bader_charge_without_and_with_the_hole_e": [-1.51, -0.84], "species'_gain_of_bader_electrons_with_the_hole": 0.11, "correction_for_the_hole's_images_already_included_eV": 2.64}}, {"line": "C 1s", "atom": "C3", "which_is": "C in BuPO3H2 (which has no bond to the surface), bonded to 2 H, C and P", "atoms_like_it_with_itself": 1, "bond_lengths_ang": {"H": [1.09, 1.09], "C": [1.53], "P": [1.79]}, "height_over_the_clean_face's_outermost_heavy_atom_ang": 4.7, "binding_energy_eV": {"r²SCAN": 289.55, "HSE06": 289.62, "PBEsol": 289.59}, "shifts": [{"from": "free BuPO3H2's C bonded to 2 H, C and P", "eV": {"r²SCAN": -1.3, "HSE06": -1.3, "PBEsol": -1.33}, "initial-state_part_in_r²SCAN_eV": -0.58, "final-state_part_in_r²SCAN_eV": -0.72}], "in_r²SCAN": {"bader_charge_without_and_with_the_hole_e": [-0.67, -1.38], "species'_gain_of_bader_electrons_with_the_hole": 0.08, "correction_for_the_hole's_images_already_included_eV": 2.87}}, {"line": "O 1s", "atom": "O4", "which_is": "O in BuPO3H2 (which has no bond to the surface), bonded to H and P", "atoms_like_it_with_itself": 2, "bond_lengths_ang": {"H": [1.03], "P": [1.57]}, "hydrogen_bonds": ["donated to O, 1.54 Å from the H"], "height_over_the_clean_face's_outermost_heavy_atom_ang": 2.4, "binding_energy_eV": {"r²SCAN": 536.76, "HSE06": 536.74, "PBEsol": 536.7}, "shifts": [{"from": "the substrate's own line", "eV": {"r²SCAN": 2.52, "HSE06": 2.58, "PBEsol": 2.36}, "initial-state_part_in_r²SCAN_eV": 1.78, "final-state_part_in_r²SCAN_eV": 0.74}, {"from": "free BuPO3H2's O bonded to H and P", "eV": {"r²SCAN": -2.72, "HSE06": -2.73, "PBEsol": -2.74}, "initial-state_part_in_r²SCAN_eV": -1.36, "final-state_part_in_r²SCAN_eV": -1.36}], "in_r²SCAN": {"bader_charge_without_and_with_the_hole_e": [-1.5, -0.86], "species'_gain_of_bader_electrons_with_the_hole": 0.13, "range_of_the_like_atoms'_initial-state_shifts_from_this_one_eV": [0.0, 0.06], "correction_for_the_hole's_images_already_included_eV": 2.63}}, {"line": "C 1s", "atom": "C5", "which_is": "C in BuPO3H2 (which has no bond to the surface), bonded to 2 H and 2 C", "atoms_like_it_with_itself": 2, "bond_lengths_ang": {"H": [1.1, 1.1], "C": [1.52, 1.52]}, "height_over_the_clean_face's_outermost_heavy_atom_ang": 6.7, "binding_energy_eV": {"r²SCAN": 289.78, "HSE06": 289.82, "PBEsol": 289.81}, "shifts": [{"from": "free BuPO3H2's C bonded to 2 H and 2 C (the mean of 2 such atoms, at 290.74 eV in r²SCAN, which lie from 290.71 to 290.77)", "eV": {"r²SCAN": -0.96, "HSE06": -0.96, "PBEsol": -0.99}, "initial-state_part_in_r²SCAN_eV": -0.49, "final-state_part_in_r²SCAN_eV": -0.47}], "in_r²SCAN": {"bader_charge_without_and_with_the_hole_e": [0.03, -1.06], "species'_gain_of_bader_electrons_with_the_hole": 0.06, "range_of_the_like_atoms'_initial-state_shifts_from_this_one_eV": [0.0, 0.08], "correction_for_the_hole's_images_already_included_eV": 3.05}}, {"line": "C 1s", "atom": "C6", "which_is": "C in BuPO3H2 (which has no bond to the surface), bonded to 3 H and C", "atoms_like_it_with_itself": 1, "bond_lengths_ang": {"H": [1.09, 1.09, 1.09], "C": [1.52]}, "height_over_the_clean_face's_outermost_heavy_atom_ang": 7.2, "binding_energy_eV": {"r²SCAN": 289.81, "HSE06": 289.84, "PBEsol": 289.81}, "shifts": [{"from": "free BuPO3H2's C bonded to 3 H and C", "eV": {"r²SCAN": -0.81, "HSE06": -0.8, "PBEsol": -0.85}, "initial-state_part_in_r²SCAN_eV": -0.37, "final-state_part_in_r²SCAN_eV": -0.44}], "in_r²SCAN": {"bader_charge_without_and_with_the_hole_e": [0.0, -1.11], "species'_gain_of_bader_electrons_with_the_hole": 0.05, "correction_for_the_hole's_images_already_included_eV": 3.1}}], "agreement_of_the_functionals": {"shifts_whose_sign_they_agree_on": 8, "shifts_whose_sign_they_disagree_on": 0, "their_mean_span": "0.06 eV, or 4% of the shifts' mean size"}, "clean_face's_top_atoms'_binding_energies_in_r²SCAN_eV": ["O bonded to H and 2 Al, 0.0 Å deep: 535.89", "O bonded to 4 Al, 2.2 Å deep: 534.48"], "structure": {"about": "In Å, with z along the outward normal. The atoms with lines are numbered, and the rest of the species and the slab's nearest atoms follow.", "cell_ang": [[12.576, 0.0, 0.0], [-6.288, 10.891, 0.0], [0.0, 0.0, 25.0]], "atoms": ["P1 0.00 0.00 0.00", "O2 -0.38 -1.33 -0.57", "C3 0.08 0.00 1.78", "O4 1.43 0.49 -0.45", "C5 1.12 -1.06 3.84", "C6 2.13 -2.08 4.37", "C 1.08 -1.03 2.32", "O -1.03 1.14 -0.37", "H 1.88 -3.09 4.02", "H 3.13 -1.85 4.02", "H 2.14 -2.10 5.46", "H 1.37 -0.07 4.22", "H 0.12 -1.30 4.22", "H 2.08 -0.79 1.93", "H 0.83 -2.02 1.93", "H -0.93 -0.23 2.14", "H 0.32 1.01 2.12", "H -1.08 1.17 -1.38", "H 1.50 0.83 -1.41", "O 1.71 1.29 -2.87", "O -0.86 0.87 -2.92", "H 0.83 -1.47 -2.04", "H -1.55 -1.62 -2.04", "H 2.45 1.92 -2.87", "H -0.64 -0.08 -2.99", "H 0.26 3.03 -2.04", "H -3.26 0.04 -2.00", "H 0.18 -3.53 -2.01", "Al 2.10 -0.25 -3.81", "H 3.76 -0.54 -2.02", "O 0.91 -1.31 -2.99", "Al -2.42 1.32 -3.81", "O -2.81 2.83 -2.89", "O 0.03 3.29 -2.93", "O -1.94 -1.85 -2.89", "H -2.06 3.46 -2.87", "O 3.62 -0.71 -2.95", "O -3.54 0.20 -2.90", "Al 0.29 1.84 -4.15", "O 0.01 -3.80 -2.91", "O 4.53 1.75 -2.90", "H 4.90 1.47 -2.06"]}, "run_times": ["the ground state of a slab in VASP, in PBEsol and then r²SCAN and then HSE06, with its answer to a field (173 atoms): 2,008 s on 16 vCPUs (AMD EPYC).", "a core hole of a slab in VASP, in PBEsol and then r²SCAN and then HSE06, 6 runs (173 atoms): 808 to 1,504 s each on 16 vCPUs (AMD EPYC, Intel Xeon)."]}